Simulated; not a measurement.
{"formula": "Y3Au3Sb4", "space_group": "I-43d", "property": "large polarons", "method": {"name": "r²SCAN, by Fröhlich's model and Feynman's solution of it, from the band masses, the Born charges and the vibrations at Γ", "program": "dft", "known_error": "In our tests on six simple semiconductors and halides, the electrons' coupling lay within 20% of the value that follows from measurements in five (listed by Devreese, arXiv:cond-mat/0004497) and was half of it in CuCl (whose measured phonon we took from memory), and holes, edges of d or f bands and compounds of Pb, Bi or Po weren't tested."}, "notes": ["Spin–orbit coupling is left out. Where an edge is made of the levels of Au or Sb, other than s levels, it can change that carrier's mass severalfold, and the other values change with the mass.", "Masses are in electron masses, at the polar phonons' energy from each band edge, and α is the Fröhlich coupling. The model leaves out short-range forces, which can trap a carrier whatever its α.", "Here k is in the reciprocal vectors of the cell that is given."], "caution": "Some of these results are doubtful; see the notes after them.", "structure": {"cell": {"a": 9.908}, "sites": [["Y", "12a", 0.375, 0, 0.25], ["Au", "12b", 0.875, 0, 0.25], ["Sb", "16c", 0.0867, 0.0867, 0.0867]], "relaxed_in": "r²SCAN", "starting_structure": "a measured one from the Crystallography Open Database"}, "values": {"electron_frohlich_coupling": 0.194, "electron_polaron_binding_meV": 2.9, "electron_polaron_mass_m_e": 0.3, "hole_frohlich_coupling": 0.343, "hole_polaron_binding_meV": 5.1, "hole_polaron_mass_m_e": 0.87, "mean_longitudinal_polar_phonon_meV": 15}, "ground_state": {"method": "r²SCAN", "program": "dft", "energy_above_hull_meV_per_atom": 0, "magnetic_order": "none"}, "notes_on_the_results": {"notes": ["ε∞ is 22.62 and ε₀ is 30.8, and 1/ε∞ − 1/ε₀, as a mean over directions, is 0.0117. The longitudinal polar modes that screen most lie between 7 and 18 meV.", "Electrons, at Γ: the conductivity mass is 0.29, and α uses ⟨√m⟩² = 0.28, over 2 bands. Summed over the polar modes, α is 0.19, and with a mean phonon of 15 meV the length √(ħ/2mω) is 30.2 Å. The polaron is bound by 2.9 meV, and its mass is 0.30. Another valley at a point near k = (0.56, 0, 0), 0.12 eV further from the gap, is left out.", "Holes, at a point near k = (0.24, 0.24, 0): the conductivity mass is 0.82, and α uses ⟨√m⟩² = 0.89. Summed over the polar modes, α is 0.34, and with a mean phonon of 15 meV the length √(ħ/2mω) is 17.1 Å. The polaron is bound by 5.1 meV, and its mass is 0.87. By direction and band, the masses run from about 0.52 to 1.7 or more, so one mass stands for them only roughly.", "With so narrow a calculated gap, ε∞ and a light band's mass can be far off, and the polarons' values with them.", "The remaining notes are on the crystal's structure and ground state.", "Without spin–orbit coupling, a narrow gap in r²SCAN of a compound of Sb, Te, Hg or Tl can be too wide as well as too narrow."]}, "run_times": {"this_property": ["r²SCAN DFPT Γ-point phonons, permittivity and Born charges with their ground state (20 atoms, 4×4×4 k-mesh, further k-points of its own for the field's response): 4.9 min on 16 vCPUs (AMD EPYC).", "r²SCAN single point with band energies, 2 runs (20 atoms, 4×4×4 k-mesh): 33 s (bands at 49 k-points) and 53 s (bands at 92 k-points) on 16 vCPUs (AMD EPYC).", "r²SCAN single point with band energies, 4 runs (20 atoms, 4×4×4 k-mesh): from 20 s (bands at 1 k-point) to 40 s (bands at 12 k-points) on 4 vCPUs (AMD EPYC), summing to 2.0 min.", "Together these used 1.8 vCPU-hours."]}}